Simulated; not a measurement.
{"formula": "Ba2MnB6O12", "space_group": "R-3", "property": "Bader charges", "method": {"name": "r²SCAN+U (U = 1.7 eV on Mn), with Bader's analysis of the density", "program": "our DFT code", "known_error": "In our tests on over 100 crystals, our DFT code's and VASP's mean charges of an element differed by 0.01 e in the median, and by about 0.3 e at most, in perchlorates, where our DFT code's match a calculation with all the electrons."}, "notes": ["Sites are numbered by element in the order of the structure's list, and are given only where an element's atoms differ by 0.05 e or more.", "A Bader charge is not an oxidation state: in a salt it's usually smaller, and in an alloy it also counts how the atoms share the space.", "Our own script averages the atoms' charges, and gives any maximum of the density on a bond between two like atoms of a non-metal or metalloid to those atoms.", "The remaining notes are on the crystal's structure and ground state.", "In our tests on oxides of divalent Mn or Ni, the gap in r²SCAN with a U was mostly too narrow, by up to 1.8 eV.", "r²SCAN+U can choose the wrong magnetic order, or give one to a crystal that really has none."], "caution": "The crystal's structure or ground state is in some doubt; see the notes after the results.", "values": {"mean_charges_e": {"Ba": 1.68, "Mn": 1.6, "B": 2.41, "O": -1.62}, "charges_of_unlike_sites_e": {"O1": -1.59, "O2": -1.65}, "mean_basin_volumes_Å3": {"Ba": 23.8, "Mn": 10.2, "B": 1.6, "O": 15.0}}, "structure": {"cell": {"a": 7.118, "c": 16.914}, "sites": [["Ba", "6c", 0, 0, 0.2106], ["Mn", "3a", 0, 0, 0], ["B", "18f", 0.0523, 0.2217, 0.5873], ["O", "18f", 0.0023, 0.7598, 0.0828], ["O", "18f", 0.0497, 0.2133, 0.4114]], "relaxed_in": "r²SCAN+U (U = 1.7 eV on Mn)", "starting_structure": "a measured one from the Crystallography Open Database"}, "ground_state": {"method": "r²SCAN+U", "program": "our DFT code", "energy_above_hull_meV_per_atom": 0, "magnetic_order": "ferromagnetic", "kind_of_order_is_decided_in_this_method": false}, "notes_on_the_results": {"notes": ["The remaining notes are on the crystal's structure and ground state.", "The magnetic order is undecided, since the lowest states are too close to rank with confidence.", "The gap depends on the order: in r²SCAN+U and on the same k-points, another state, with opposed spins and no net moment, has a gap that is 0.11 eV wider."]}, "run_times": {"this_property": ["Our DFT code, r²SCAN+U single point with Bader charges (21 atoms, 6×6×6 k-mesh, spin-polarised): 37 s on 16 vCPUs (AMD EPYC)."]}}